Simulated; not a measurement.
{"what": "the Si 2p and N 1s XPS lines at a defect", "defect": "a vacancy of N", "place": "5.8 Å into the amorphous Si₃N₄ from interface 1, Si₃N₄ under SiO₂", "stack": "SiO₂ on Si₃N₄", "series": ["XPS lines: the N vacancy in a stack of SiO₂ on Si₃N₄, by its depth at interface 1, Si₃N₄ under SiO₂"], "model": "The clean cell has 264 atoms and is 11.3 × 11.3 Å in the plane. It repeats 14 Å of amorphous Si₃N₄ and 12 Å of amorphous SiO₂, with no vacuum. The two glasses are one small, fully bonded network, of about 2.8 g/cm³ in the nitride and 2.3 in the oxide. 7% of the nitride's atoms are H, which its band edges and permittivity leave out. The cell is one of 48 networks that were annealed by switching bonds under a model of springs, with 11 H atoms on chosen sorts of site. The learned potential PET-MAD relaxed the lowest, and r²SCAN chose among eight for a low energy, a clean gap and a usual density. The cell was aged until 47 anneals and pushes with PET-MAD proposed nothing that r²SCAN put 0.01 eV lower. r²SCAN then relaxed its atoms and its period. A real interface has many local structures, and this is only one.", "method": "XPS binding energies by ΔSCF in VASP 6.6.1, with plane waves to 420 eV and PAW potentials, in the screened hybrid HSE06, the meta-GGA r²SCAN and the GGA PBEsol, each self-consistent. A binding energy is the total energy with one core electron taken from one atom, less the ground state's, with the atoms held. The valence electrons relax about the hole. The hole is spherical and has no spin, and the other core electrons are frozen, so there are no multiplets, spin–orbit splittings, satellites or widths. The structures were relaxed beforehand in our DFT code's HSE06. The runs have the one k-point (¼, ¼, ¼). The electron leaves the cell, and the hole's periodic images are removed by this study's own solution of Komsa and Pasquarello's model, with the layers' calculated optical permittivities. That leaves a lone hole at its nearest interface, with the thick layer on each side going on for ever, and with any layer of under 8.5 Å between them as it is. No layer has free carriers. The defect has the lowest form that a search found near its site, from starts that were built by rule or proposed by learned potentials. It's named as it was built, and its bonds show what it became. Only a few of the added and near atoms have a hole. Most near ones were picked for a bond to an added atom or for the largest change of their potential in our DFT code, so they aren't typical. Each charge has the spin that a search for lower electronic states found in our DFT code, and keeps it with the hole. Of the charges that stayed at the defect, those given are up to three that HSE06 has lowest as the Fermi level crosses the gap of amorphous Si₃N₄, with the one at its top, and the neutral one of a bare O vacancy. None under −4 was tried, and those over +4 only for some impurities and added protons. The defect's own images are removed by that model too, with static permittivities, and its cell is lined up with the clean stack at the far atoms. The PAW files are H, N, O and Si_GW. VASP's warning from BRMIX comes once, as a charged cell's run starts from neutral atoms' densities, and is harmless there. Where mixing didn't settle, a run went on by direct minimisation, and any error from FEXCP is that first try's.", "known_errors": "Against measurements, this study's HSE06 values (r²SCAN's at metals) were off on average by 0.32 eV (28.4%) in 55 shifts of atoms at interfaces or defects (with the right sign in 50 of the 51 of 0.3 eV or more), 0.33 eV (12.1%) in 16 shifts between layers (with the right sign in 16 of the 16 of 0.3 eV or more) and 0.42 eV (42% of a typical shift of 1 eV) in 38 lines counted from another element's or from a metal's Fermi level. Our marks are 25% with nine right signs in ten for each of the first two groups, and 0.5 eV for the third. By those, the first misses. Without GeO₂'s values, whose miss led us to change Ge's PAW file, the first group was 0.29 eV (26.6%) off, and the first misses. 49 more measured values have no calculated one. A measured peak's assignment to a bonding is itself often inferred, and some were measured on another shell, as Ga's and Ge's 3d. Of the shifts in the first two groups, Si's 36 were 0.20 eV (10.8%) off. As a test of the frozen core, HSE06's shifts between gas molecules were set against all-electron ΔSCF in PySCF: Si 2p was, on average over 5 shifts, 0.26 eV (12%) too large; N 1s was, on average over 5 shifts, 0.07 eV (2%) off. In r²SCAN, a cell of twice the area moved six shifts in three clean stacks by up to 0.04 eV (4% of a shift of 1 eV), and a 4 × 4 mesh of k-points by up to 0.01. A shift between two layers includes this model's interface dipole. Its error can only be judged from the band offsets, which have the functional's own error too. In our DFT code's HSE06 its barrier for holes from amorphous Si₃N₄ into amorphous SiO₂, as a mean over its interfaces, is 0.28 eV (11%) under one laboratory's measurement. Over this study's defects the size checks average 0.02, 0.03 and 0.07 eV at charges 0, ±1 and ±2 (about 9, 3 and 6% of the initial-state changes), though far-reaching forms have none. At ±3 and ±4, where few have one, the correction for the defect's images averages 0.4 eV (25%). No higher charge has one, so those are the least sure. ", "notes": ["With the defect in charge +1, Si131 lies 2.0 Å from its own site in the clean stack.", "With the defect in charge 0, Si131 lies 1.7 Å from its own site in the clean stack.", "With the defect in charge −3, some of its carriers may lie in one of the stack's own traps, and not on the defect; Si131 lies 2.0 Å from its own site in the clean stack.", "An unpaired electron splits the lines of the atoms that it lies on, and the values are of the mean.", "No value is given where it wasn't run, as r²SCAN's hole had drawn electrons into an empty level. That is so in HSE06 for Si131 in charge 0.", "No value is given where the hole pulls an empty level under the filled ones, and draws electrons into it, which sudden photoemission need not do. That is so in r²SCAN and PBEsol for Si131 in charge 0."], "conventions": "A shift is positive where the binding energy is higher, and counts from a layer's mean line in the clean stack: Si 2p and N 1s from that of the amorphous Si₃N₄. A mean line is that of the layer's regular inner atoms, with their mean initial state and the mean screening of up to three of them. A shift's initial-state part is that of the core's Kohn–Sham level in the ground state, and its final-state part is the rest, which comes from how the hole is screened. Each binding energy is calculated as a difference from the same line in a gas, and put on an absolute scale by the measured Si 2p at 107.3 eV in SiH₄ (as given in Ozaki, arXiv:1607.05544, 2016) and N 1s at 405.56 eV in NH₃ (as given in Huang, J. Chem. Theory Comput., 20, 7990, 2024). A shift uses no measured value. The valence edge of amorphous Si₃N₄ is its bulk's, at the layer's middle in the clean stack, in each functional's own bands, and a crystal's includes spin–orbit coupling. Its distance from this cell's last filled level is our DFT code's, with r²SCAN's for PBEsol. A measurement from the Fermi level is higher by that level's height over the edge. An IAO charge is an atom's charge in our DFT code's intrinsic atomic orbitals, in HSE06, without the hole. Atoms keep their numbers in the clean stack. A depth counts from the plane that divides two layers, which an interface's own atoms can lie on either side of. Both interfaces are Si₃N₄ under SiO₂. Added atoms follow the last. A change is an atom's binding energy with the defect, less its own in the clean stack. Places in Å count from the defect's centre, with z across the layers. In the model of the images the defect is three Gaussian charges of either sign, at that centre and 4 Å above and below it, which add up to its own and are fitted to the far atoms' levels. A size check is what a cell of twice the area, relaxed again, would add to a line's initial-state part, going by the potential at that atom in our DFT code's HSE06. The values don't include it.", "mean_lines_of_the_clean_stack": [{"line": "Si 2p", "layer": "amorphous Si₃N₄", "inner_atoms": 32, "of_which_a_hole_counts_in_the_mean": 3, "shift_eV": "the zero", "Si 2p binding energy from the valence edge of amorphous Si₃N₄, eV": {"HSE06": 100.42, "r²SCAN": 100.98, "PBEsol": 101.09}, "standard_deviation_of_their_initial_state_shifts_in_PBEsol_eV": 0.3, "slope_of_the_layer's_initial_state_shifts_along_z_in_PBEsol_eV_per_nm": 0.0, "part of the line that is screening by the other layers, in the continuum model, eV": 0.04}, {"line": "N 1s", "layer": "amorphous Si₃N₄", "inner_atoms": 42, "of_which_a_hole_counts_in_the_mean": 3, "shift_eV": "the zero", "N 1s binding energy from the valence edge of amorphous Si₃N₄, eV": {"HSE06": 395.91, "r²SCAN": 396.47, "PBEsol": 396.85}, "slope_of_the_layer's_initial_state_shifts_along_z_in_PBEsol_eV_per_nm": 0.0, "part of the line that is screening by the other layers, in the continuum model, eV": 0.05}, {"line": "Si 2p", "layer": "amorphous SiO₂", "inner_atoms": 17, "of_which_a_hole_counts_in_the_mean": 3, "shift_eV": {"HSE06": 1.57, "r²SCAN": 1.61}, "Si 2p binding energy from the valence edge of amorphous Si₃N₄, eV": {"HSE06": 101.99, "r²SCAN": 102.59, "PBEsol": 102.6}, "standard_deviation_of_their_initial_state_shifts_in_PBEsol_eV": 0.21, "slope_of_the_layer's_initial_state_shifts_along_z_in_PBEsol_eV_per_nm": 0.02, "part of the line that is screening by the other layers, in the continuum model, eV": -0.1}], "the_same_atoms_in_the_clean_stack": [{"atom": "Si131", "place": "6.9 Å into the amorphous Si₃N₄ from interface 1", "bonds_angstrom": {"N50": 1.673, "N60": 1.753, "N2": 1.817}, "Si 2p shift, eV": {"HSE06": 0.56, "r²SCAN": 0.55, "PBEsol": 0.52}, "parts_of_PBEsol's_shift_eV": {"initial_state": 0.53, "final_state": -0.01}}, {"atom": "N80", "place": "2.9 Å into the amorphous Si₃N₄ from interface 2", "bonds_angstrom": {"H81": 1.014, "Si97": 1.706, "Si140": 1.744}, "bond_angles_degrees": [112, 116, 118], "N 1s shift, eV": {"r²SCAN": 0.41, "PBEsol": 0.32}, "parts_of_PBEsol's_shift_eV": {"initial_state": -0.13, "final_state": 0.45}}, {"atom": "N44", "place": "3.9 Å into the amorphous Si₃N₄ from interface 1", "bonds_angstrom": {"Si128": 1.713, "Si173": 1.737, "Si111": 1.821}, "bond_angles_degrees": [87, 123, 140], "iao_charge": -1.12, "N 1s shift, eV": {"HSE06": -0.04, "r²SCAN": -0.04, "PBEsol": -0.04}, "parts_of_PBEsol's_shift_eV": {"initial_state": 0.0, "final_state": -0.04}}], "with_the_defect": [{"charge": "+1", "net_spin_moment_mu_B": 0, "place": "5.8 Å into the amorphous Si₃N₄ from interface 1", "new_bonds_angstrom": {"N70–Si168": 1.97, "N74–Si129": 1.91, "N80–Si131": 2.03, "Si111–Si115": 2.46}, "broken_bonds_angstrom": {"N53–Si129": 3.04, "N70–Si131": 3.4}, "atoms_with_a_hole": [{"atom": "Si131", "which": "2.9 Å from the defect's centre", "place": "5.2 Å into the amorphous Si₃N₄ from interface 2", "bonds_angstrom": {"N50": 1.688, "N60": 1.781, "N80": 2.034}, "iao_charge": 1.46, "Si 2p shift, eV": {"HSE06": 1.32, "r²SCAN": 1.24, "PBEsol": 1.16}, "parts_of_PBEsol's_shift_eV": {"final_state": -0.14}, "change_eV": {"HSE06": 0.76, "PBEsol": 0.64}, "parts_of_PBEsol's_change_eV": {"initial_state": 0.77, "final_state": -0.13}, "size_check_eV": -0.09}, {"atom": "N80", "which": "4.8 Å from the defect's centre", "place": "3.2 Å into the amorphous Si₃N₄ from interface 2", "bonds_angstrom": {"H81": 1.033, "Si97": 1.809, "Si131": 2.034, "Si140": 2.063}, "iao_charge": -0.9, "N 1s shift, eV": {"HSE06": 2.62, "r²SCAN": 2.58, "PBEsol": 2.38}, "parts_of_PBEsol's_shift_eV": {"initial_state": 2.53, "final_state": -0.15}, "change_eV": {"HSE06": 2.23, "r²SCAN": 2.17, "PBEsol": 2.06}, "parts_of_PBEsol's_change_eV": {"initial_state": 2.66, "final_state": -0.6}, "size_check_eV": 0.0}, {"atom": "N44", "which": "3.1 Å from the defect's centre", "place": "3.9 Å into the amorphous Si₃N₄ from interface 1", "bonds_angstrom": {"Si128": 1.707, "Si173": 1.709, "Si111": 1.789}, "bond_angles_degrees": [88, 128, 128], "iao_charge": -1.12, "N 1s shift, eV": {"HSE06": 0.01, "r²SCAN": 0.01, "PBEsol": 0.02}, "parts_of_PBEsol's_shift_eV": {"initial_state": 0.08, "final_state": -0.06}, "change_eV": {"HSE06": 0.04, "r²SCAN": 0.05, "PBEsol": 0.06}, "parts_of_PBEsol's_change_eV": {"initial_state": 0.08, "final_state": -0.02}, "size_check_eV": 0.05}], "near_atoms_angstrom": {"Si115": [0.84, 1.31, -0.48], "Si111": [-0.44, 1.26], "N53": [0.9, 0.86, -2.17], "N27": [1.09, -2.16, 0.88], "N35": [1.57, 1.02], "N28": [0.28, -0.45, 2.85], "Si131": [-0.67, 0.51, -2.8], "N63": [-0.03, 2.9, -0.58], "Si185": [-2.69, -0.47], "N50": [-1.28, -1.04, -2.56], "N60": [1.64, -1.98], "N44": [2.46, 1.91], "N39": [2.24, 2.23, 0.07], "N70": [-3.23, -0.28], "N40": [2.39, -1.58, -1.75], "Si118": [2.36, -2.48, -0.24], "N62": [0.41, 3.07, 1.95], "N80": [-0.06, 0.5, -4.74]}, "PBEsol's initial-state changes of the near atoms' lines, with no hole, eV": {"Si115 2p": 0.8, "Si111 2p": 0.35, "N53 1s": 1.06, "N27 1s": 0.48, "N35 1s": 0.84, "N28 1s": 0.32, "Si131 2p": 0.77, "N63 1s": 1.46, "Si185 2p": 0.56, "N50 1s": 0.21, "N44 1s": 0.08, "N39 1s": 0.37, "N70 1s": -0.23, "N40 1s": 0.12, "Si118 2p": 0.17, "N62 1s": 0.21}}, {"charge": "0", "net_spin_moment_mu_B": 1, "hirshfeld_spins_in_dft's_HSE06": {"Si131": 0.6}, "place": "5.8 Å into the amorphous Si₃N₄ from interface 1", "new_bonds_angstrom": {"Si111–Si115": 2.39}, "atoms_with_a_hole": [{"atom": "Si131", "which": "3.4 Å from the defect's centre", "place": "5.7 Å into the amorphous Si₃N₄ from interface 2", "bonds_angstrom": {"N60": 1.711, "N50": 1.732}, "bond_angles_degrees": [88, 103, 121], "iao_charge": 1.1, "size_check_eV": 0.03}, {"atom": "N80", "which": "5.1 Å from the defect's centre", "place": "2.9 Å into the amorphous Si₃N₄ from interface 2", "bonds_angstrom": {"H81": 1.015, "Si97": 1.709, "Si140": 1.749}, "bond_angles_degrees": [111, 114, 116], "N 1s shift, eV": {"HSE06": 0.52, "r²SCAN": 0.53, "PBEsol": 0.43}, "parts_of_PBEsol's_shift_eV": {"initial_state": 0.02, "final_state": 0.41}, "change_eV": {"HSE06": 0.13, "r²SCAN": 0.12, "PBEsol": 0.11}, "parts_of_PBEsol's_change_eV": {"initial_state": 0.15, "final_state": -0.04}, "size_check_eV": 0.0}, {"atom": "N44", "which": "3.3 Å from the defect's centre", "place": "3.7 Å into the amorphous Si₃N₄ from interface 1", "bonds_angstrom": {"Si128": 1.695, "Si173": 1.713, "Si111": 1.795}, "bond_angles_degrees": [88, 126, 127], "iao_charge": -1.13, "N 1s shift, eV": {"HSE06": -0.29, "r²SCAN": -0.29, "PBEsol": -0.28}, "parts_of_PBEsol's_shift_eV": {"initial_state": -0.25, "final_state": -0.03}, "change_eV": {"HSE06": -0.25, "r²SCAN": -0.25, "PBEsol": -0.24}, "parts_of_PBEsol's_change_eV": {"initial_state": -0.25, "final_state": 0.01}, "size_check_eV": 0.01}], "near_atoms_angstrom": {"Si115": [1.08, 1.22, -0.36], "Si111": [1.1, -0.46, 1.34], "N53": [0.91, -2.08], "N27": [1.13, -2.16, 0.94], "N63": [0.02, 2.69, -0.42], "N35": [1.22], "N28": [0.32, -0.42, 2.89], "Si129": [-0.37, 2.25, -2.01], "N60": [-1.91, 1.61], "N50": [-1.33, -2.28], "Si185": [-2.73, 1.57, -0.21], "N39": [2.35, 2.26, 0.24], "N44": [2.55, 2.06], "N40": [2.37, -1.57, -1.77], "Si118": [2.36, -2.47, -0.24], "Si131": [-2.61, 0.13, -2.24], "N70": [-3.42, 0.05, -0.62], "N80": [0.21, 0.47, -5.04]}, "PBEsol's initial-state changes of the near atoms' lines, with no hole, eV": {"Si115 2p": 0.04, "Si111 2p": -0.02, "N53 1s": 0.23, "N27 1s": 0.18, "N63 1s": 0.45, "N35 1s": 0.34, "N28 1s": 0.05, "Si129 2p": -0.11, "N60 1s": -0.05, "N50 1s": -0.14, "Si185 2p": -0.1, "N39 1s": -0.22, "N44 1s": -0.25, "N40 1s": -0.01, "Si118 2p": 0.03, "Si131 2p": -0.85, "N70 1s": -0.2}}, {"charge": "−1", "net_spin_moment_mu_B": 0, "place": "5.8 Å into the amorphous Si₃N₄ from interface 1", "new_bonds_angstrom": {"Si111–Si115": 2.38, "Si111–Si131": 2.53}, "broken_bonds_angstrom": {"N44–Si111": 3.02}, "atoms_with_a_hole": [{"atom": "Si131", "which": "1.8 Å from the defect's centre", "place": "6.7 Å into the amorphous Si₃N₄ from interface 1", "bonds_angstrom": {"N50": 1.69, "N60": 1.781, "N70": 1.791, "Si111": 2.531}, "iao_charge": 1.14, "Si 2p shift, eV": {"HSE06": -0.9, "PBEsol": -0.84}, "parts_of_PBEsol's_shift_eV": {"initial_state": -0.48, "final_state": -0.36}, "change_eV": {"HSE06": -1.46, "r²SCAN": -1.48}, "parts_of_PBEsol's_change_eV": {"final_state": -0.35}, "size_check_eV": 0.02}, {"atom": "N80", "which": "5.1 Å from the defect's centre", "place": "2.9 Å into the amorphous Si₃N₄ from interface 2", "bonds_angstrom": {"H81": 1.014, "Si97": 1.707, "Si140": 1.745}, "bond_angles_degrees": [111, 115, 117], "N 1s shift, eV": {"HSE06": 0.22, "r²SCAN": 0.24, "PBEsol": 0.15}, "parts_of_PBEsol's_shift_eV": {"initial_state": -0.27, "final_state": 0.42}, "change_eV": {"HSE06": -0.16, "r²SCAN": -0.17, "PBEsol": -0.17}, "parts_of_PBEsol's_change_eV": {"initial_state": -0.14, "final_state": -0.03}, "size_check_eV": -0.03}, {"atom": "N44", "which": "3.5 Å from the defect's centre", "place": "3.7 Å into the amorphous Si₃N₄ from interface 1", "bonds_angstrom": {"Si128": 1.617, "Si173": 1.618}, "bond_angles_degrees": [128], "iao_charge": -1.2, "N 1s shift, eV": {"HSE06": -2.81, "r²SCAN": -2.77, "PBEsol": -2.63}, "parts_of_PBEsol's_shift_eV": {"initial_state": -2.45, "final_state": -0.18}, "change_eV": {"HSE06": -2.78, "r²SCAN": -2.73, "PBEsol": -2.59}, "parts_of_PBEsol's_change_eV": {"initial_state": -2.45, "final_state": -0.14}, "size_check_eV": -0.05}], "near_atoms_angstrom": {"Si111": [0.24, -0.64, 0.86], "Si115": [1.19, 1.23, -0.28], "Si131": [-1.56, -0.37, -0.9], "N53": [1.0, -2.03], "N27": [-2.27, 0.75], "N60": [1.27, -1.56], "N28": [0.18, -0.45, 2.62], "N63": [0.09, 2.69, -0.42], "N35": [1.75, 1.25], "Si129": [-0.32, 2.14, -1.96], "N50": [-1.55, -1.55, -2.12], "Si185": [-2.75, 1.57, -0.17], "N70": [-3.19, -0.12, -0.21], "N39": [2.41, 2.34, 0.28], "N40": [2.42, -1.57], "Si118": [2.34, -2.46, -0.27], "N44": [2.83, 0.33, 2.07], "N80": [0.23, 0.46, -5.03]}, "PBEsol's initial-state changes of the near atoms' lines, with no hole, eV": {"Si111 2p": -0.6, "Si115 2p": -0.6, "N53 1s": -0.29, "N27 1s": -0.3, "N60 1s": -0.54, "N28 1s": -0.24, "N35 1s": -0.21, "Si129 2p": -0.61, "N50 1s": -0.51, "Si185 2p": -0.45, "N70 1s": -0.68, "N39 1s": -0.82, "N40 1s": -0.42, "Si118 2p": -0.51, "N44 1s": -2.45}}, {"charge": "−3", "net_spin_moment_mu_B": 0, "place": "5.8 Å into the amorphous Si₃N₄ from interface 1", "new_bonds_angstrom": {"Si111–Si115": 2.37}, "broken_bonds_angstrom": {"N23–Si188": 2.63}, "atoms_with_a_hole": [{"atom": "Si131", "which": "3.7 Å from the defect's centre", "place": "5.4 Å into the amorphous Si₃N₄ from interface 2", "bonds_angstrom": {"N60": 1.765, "N50": 1.882, "N70": 2.03}, "bond_angles_degrees": [80, 90, 106], "iao_charge": 0.58, "parts_of_PBEsol's_shift_eV": {"initial_state": -2.6, "final_state": -0.16}, "parts_of_PBEsol's_change_eV": {"final_state": -0.15}, "size_check_eV": 0.05}, {"atom": "N80", "which": "5.1 Å from the defect's centre", "place": "2.9 Å into the amorphous Si₃N₄ from interface 2", "bonds_angstrom": {"H81": 1.014, "Si97": 1.7, "Si140": 1.742}, "bond_angles_degrees": [112, 117, 117], "N 1s shift, eV": {"r²SCAN": -0.3}, "parts_of_PBEsol's_shift_eV": {"initial_state": -0.77, "final_state": 0.39}, "change_eV": {"PBEsol": -0.7}, "parts_of_PBEsol's_change_eV": {"initial_state": -0.64, "final_state": -0.06}, "size_check_eV": -0.03}, {"atom": "N44", "which": "3.4 Å from the defect's centre", "place": "3.7 Å into the amorphous Si₃N₄ from interface 1", "bonds_angstrom": {"Si128": 1.707, "Si173": 1.753, "Si111": 1.778}, "bond_angles_degrees": [88, 124, 127], "iao_charge": -1.13, "parts_of_PBEsol's_shift_eV": {"final_state": -0.05}, "parts_of_PBEsol's_change_eV": {"final_state": -0.01}, "size_check_eV": -0.12}], "near_atoms_angstrom": {"Si115": [1.18, 1.22, -0.32], "Si111": [1.2, -0.48, 1.34], "N53": [0.99, 1.04, -2.07], "N27": [1.17, -2.18, 0.92], "N63": [0.12, 2.65, -0.35], "N35": [-1.77, 1.27], "N28": [0.34, -0.42, 2.84], "N60": [-1.7], "Si129": [-0.3, 2.24, -1.94], "Si185": [-2.63, -0.21], "N50": [-1.65, -1.25, -2.33], "N39": [2.42, 2.25, 0.32], "N44": [2.64, 0.26, 2.08], "N40": [2.41, -1.58], "Si118": [2.4, -2.49, -0.25], "N70": [-3.41, 0.07, -0.66], "Si139": [1.24, 3.41], "Si131": [-2.68, -2.54], "N80": [0.24, 0.47, -5.05]}}], "agreement_of_the_functionals_on_the_changes": {"margin": 0.1, "all methods": {"on_each_atom's_sign": {"agree": 10, "disagree": 0, "too_close_to_tell": 1}, "on_each_pair's_order": {"agree": 53, "disagree": 0, "too_close_to_tell": 2}}, "r²SCAN against HSE06": {"on_each_atom's_sign": {"agree": 10, "disagree": 0, "too_close_to_tell": 1}, "on_each_pair's_order": {"agree": 53, "disagree": 0, "too_close_to_tell": 2}, "mean_difference": -0.01, "mean_absolute_difference_as_percent_of_the_mean_size": 2.2, "mean_absolute_difference_in_changes_between_atoms_as_percent_of_their_mean_size": 2.2}, "PBEsol against HSE06": {"on_each_atom's_sign": {"agree": 10, "disagree": 0, "too_close_to_tell": 1}, "on_each_pair's_order": {"agree": 53, "disagree": 0, "too_close_to_tell": 2}, "mean_difference": 0.03, "mean_absolute_difference_as_percent_of_the_mean_size": 7.2, "mean_absolute_difference_in_changes_between_atoms_as_percent_of_their_mean_size": 7.5}}, "median minutes for one hole on 32 CPUs, with each functional starting from the last one's orbitals": {"PBEsol": 3.2, "r²SCAN": 4.0, "HSE06": 16.2}, "run_times": ["single points of the ground state in VASP, in PBEsol, then r²SCAN, then HSE06, 5 runs (263 to 264 atoms): 1,518 to 3,246 s each on 32 vCPUs (AMD EPYC, Intel Xeon).", "single points with a core hole in VASP, in PBEsol, then r²SCAN, then HSE06, 23 runs (263 to 264 atoms): 1,031 to 3,165 s each on 32 vCPUs (AMD EPYC, Intel Xeon).", "single points with a core hole in VASP, in PBEsol, then r²SCAN, 2 runs (263 atoms): 381 to 478 s each on 32 vCPUs (AMD EPYC)."]}